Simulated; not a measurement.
{"subject": "InGaZnO₄ with Si on 11.1% of the Zn sites (1.4×10²¹ cm⁻³)", "series": ["Dopants on 11.1% of the Zn sites of InGaZnO₄ (1.4×10²¹ cm⁻³)", "Si on Zn in InGaZnO₄"], "host": {"name": "InGaZnO₄", "space_group": "R3m", "conventional_vectors_ang": {"a": [-1.655, 2.867, 0.0], "b": [3.311, 0.0, 0.0], "c": [0.0, 0.0, -25.765]}, "about": "Its lattice was relaxed beforehand in our DFT code, with r²SCAN. It's a crystal with its Ga and Zn in separate layers. Real IGZO has those mixed, and in transistors is mostly amorphous.", "conduction_edge_at": "Γ", "valence_edge_at": "0.33 of the way from Γ to Z"}, "cell": {"about": "One neutral dopant in a periodic cell with the undoped lattice, so the dopants form an ordered array, all of them substitutional, with no pairs, clusters or compensating defects. It doesn't show whether so much can be dissolved, or how much of it would be active in a real sample. In particular, one neutral dopant can't form a negative DX centre by taking another's electron.", "formula": "Zn8In9Ga9O36Si", "nearest_dopants_apart_ang": 9.9, "vectors_ang": [[-4.966, 8.601, 0.0], [9.932, 0.0, 0.0], [4.966, -0.956, -8.588]]}, "structure": {"method": "r²SCAN in VASP 6.6.1 (our patched build), on a k-mesh of 3×3×3, through Γ, with our own optimiser. PBEsol first relaxed 6 starts with no symmetry in a cell of 63 atoms: the dopant on its site, with its neighbours moved out or in, with a bond broken in either of two ways, and shaken. r²SCAN then relaxed the lowest few there, each with the symmetry that it nearly had, and the best once more with no symmetry and a bond stretched. That search was repeated in a cell of 28 atoms, where free electrons cost more, and its best form, if new, was tried too. A form with less symmetry is taken only if it's lower by about 0.03 eV. In r²SCAN, a dopant whose valence differs from the replaced atom's began with a moment, and unless one is given lost it, or was lower without it. A hybrid's own relaxation, which wasn't run, might trap a carrier that this leaves free.", "known_error": "The search can miss a lower form for a dopant with two or more spare electrons. ", "site": "Zn site, beside 4 O", "point_group": "m", "dopant's_move_ang": 0.1, "bonds_ang": ["O 1.662", "O 1.662", "O 1.663", "O 1.672"], "the_replaced_atom's_bonds_ang": ["O 1.969", "O 1.993", "O 1.993", "O 1.993"], "atoms_near_the_dopant_ang": ["Si 0.000 0.000 0.000", "O -1.375 -0.800 0.481", "O 1.375 -0.800 0.481", "O 0.000 1.588 0.494", "O 0.000 0.007 -1.672", "O 0.000 -0.006 2.652", "Zn -1.660 2.842 0.100", "Zn 1.660 2.842 0.100", "Zn 3.304 0.017 0.141", "Zn -3.304 0.017 0.141", "Zn 1.638 -2.888 0.105", "Zn -1.638 -2.888 0.105", "Ga -1.627 -0.949 2.750", "Ga 1.627 -0.949 2.750", "Ga 0.000 1.876 2.760", "In -1.672 -0.971 -2.887", "In 1.672 -0.971 -2.887", "In 0.000 1.946 -3.029", "O 3.285 -0.003 -1.817", "O -3.285 -0.003 -1.817", "O -1.615 2.840 -1.867", "O 1.615 2.840 -1.867", "O 1.634 -2.872 -1.860", "O -1.634 -2.872 -1.860", "O 3.322 1.926 0.653", "O -3.322 1.926 0.653", "O 0.000 -3.843 0.648", "O -1.664 -2.801 2.471", "O 1.664 -2.801 2.471", "O 3.252 -0.041 2.491", "O -3.252 -0.041 2.491", "O 1.600 2.827 2.516", "O -1.600 2.827 2.516"], "notes": ["This cell's shape keeps only a mirror of the crystal's symmetry."]}, "lattice_strain": {"method": "r²SCAN in VASP 6.6.1 (our patched build): the doped cell's stress, less the undoped cell's and corrected for the plane waves' cutoff and the forces left on its atoms, over the host's stiffness. This is the strain that would free the cell, to first order, averaged over the dopant's orientations. It includes the free carriers' own effect. The bands below are at the undoped lattice, and the gap's further change is the undoped host's under this strain, in r²SCAN.", "known_error": "Against measured lattices, for 17 dopants in Si, Ge, diamond, GaAs, GaSb and two oxides, the median error in the strain over the dopants' density was 0.25 Å³, or 9%, with every sign right, which passed our check. In those oxides, Nb's in SrTiO₃ was 1% too large, and Sn's in In₂O₃ 37% too small. It has no layered host.", "mean_linear_strain_percent": 0.226, "by_axis_percent": {"across c": 0.102, "along c": 0.475}, "linear_strain_over_the_dopants'_density_ang3": 1.66, "gap's_further_change_eV": -0.032}, "bands": {"method": "Each method is a self-consistent run in VASP 6.6.1 (our patched build) on the structure above, with a Gaussian smearing of 0.08 eV and no spin–orbit coupling. Our own script unfolds its orbitals by projecting them on the host's Bloch states. A doped cell's band edge is where most of the weight of the host's edge state has gone, so the dopant's own states may lie in the gap beyond it. Where the dopant splits degenerate states, an edge or valley is the mean of those that fold onto one k-point of the cell. Changes are from the same cell with no dopant, and an edge's own shift is against the mean potential at the cores of the host's atoms beyond the dopant's neighbours. A share on an atom is that of the weight within all the atoms' spheres. Carriers count as free where over half of their orbital (or 35%, if that gives a whole number of them) lies on the host's few states nearest the edge, or nearly all on its nearest dozen, and the edge itself holds some. Two filled orbitals that share one such state evenly count as one. The plane waves reach 430 eV, with the PAW files Ga_d_GW, In_d_GW, O_GW, Si_GW and Zn_GW. The undoped host's Fermi surface for that many carriers comes from fine k-meshes of its primitive cell, in the same method, at 0 K, and gives the rigid bands' values. The unfolded band's shift and slope at 2 pairs of k-points then give the values with the dopant, and those with the same carriers in a uniform background in its place. Those points lie away from the array's Bragg planes, on HSE06's surface for the nearest of 0.5, 1, 2 or 3 carriers in the cell. An ordered array also slows an orbital just by mixing in the host's states that it folds nearby, as a random alloy wouldn't. So the slope is divided by that which the same mixture of up to 14 of the nearest would have in the rigid bands. The Fermi level and the edges keep the array's repulsion between those states, except among nearly level ones, whose mean is taken. The optical mass is ne²/ε₀ωp², with ωp unscreened, so a measured plasma edge lies lower by about √ε∞. It has no enhancement by phonons. None of these functionals has the carriers' dynamical screening, which narrows a real doped crystal's gap, and only the hybrid has part of their exchange. The absorption edge is the lowest vertical transition that the carriers don't block, whether or not it's allowed, with no excitons or band tails. The band that holds no carriers is taken to shift as its edge does. The array folds host states near the conduction edge onto each other, and the dopant's self-consistent potential mixes them. The scattering potential is the root-mean-square matrix element between those that first become nearly level, about 1.51 eV from the edge and 0.73 Å⁻¹ apart, times the cell's volume. Where a second band is nearly level at the same wavevector, the mean includes the element with it too, which may be zero by symmetry. In the Born approximation the rate of scattering between them goes as its square. It isn't a mobility, and says nothing of scattering between other states. It's left out where the dopant mixes them strongly with further levels.", "known_error": "The masses missed our check against measured plasma energies: for 10 pairs of host and dopant, HSE06's median error was 32%, and the meta-GGAs' 19 to 34%. In HSE06, Mo in In₂O₃ got no mass, and counts as a miss. P in Ge was within 1%, Sn in In₂O₃ about 10% too light, C in GaAs 45% too heavy, and Nb in SrTiO₃ 65% too light. Two labs' masses for Al in ZnO themselves differ by a factor of 1.8. The rise of the absorption edge, or of the Fermi level over the valence edge, missed our check: for 10 donors in oxides and GaN, HSE06's was always above the measured one, by a median of 0.24 eV, or 82%, and the meta-GGAs' by 0.23 to 0.29 eV. It had the right order in 39 of the 41 pairs of one lab's samples that differ by over 0.05 eV. The gap's narrowing by carriers missed our check: for Si in β-Ga₂O₃ and Zn in GaAs, HSE06 gave only about 12% of that inferred from measurements, and the meta-GGAs about 5%. In our tests on F in ZnO and Al in Si, a cutoff of 620 eV with finer grids moved the meta-GGAs' change of gap, Fermi level and mass by at most 1%. For Al in 54 atoms of Si, a finer k-mesh moved HSE06's by 3%, 1% and under 1%. The array's shape matters. For 147 dopants in two shapes of cell, scaled to one concentration, r²SCAN's change of gap differed by a median of 0.012 eV (28% of it), and for one in ten by over 0.04 eV, or more than its own size. Between two shapes of cell, for 120 donors and acceptors in r²SCAN, the dopant's effect on the Fermi level differed by a median of 0.006 eV (2% of its depth), and for one in ten by over 0.04 eV (9%). Its effect on the mass differed by under 4% of the mass for nine in ten. ", "HSE06, a screened hybrid": {"k_mesh": "2×2×2, shifted off Γ", "spin": "It was run without spin.", "outcome": "Each dopant gives 2 free electrons to the host's conduction band, or 2.7×10²¹ cm⁻³.", "undoped_gap_eV": 2.995, "gap_change_eV": -0.215, "conduction_edge": {"shift_eV": -0.356, "weight_kept_percent": 98, "on_the_dopant_percent": 0.7}, "valence_edge": {"shift_eV": -0.141, "weight_kept_percent": 56, "on_the_dopant_percent": 0.1}, "free_electrons": {"with_the_dopant": {"fermi_level_above_the_conduction_edge_eV": 1.982, "fermi_level_above_the_valence_edge_eV": 4.762, "absorption_edge's_rise_eV": 1.769, "optical_mass_in_electron_masses": 0.603, "unscreened_plasma_energy_eV": 2.5}, "undoped_in_a_uniform_background": {"gap_change_eV": -0.2, "fermi_level_above_the_conduction_edge_eV": 2.001, "absorption_edge's_rise_eV": 1.803, "optical_mass_in_electron_masses": 0.591, "unscreened_plasma_energy_eV": 2.52}, "undoped_with_rigid_bands": {"fermi_level_above_the_conduction_edge_eV": 1.896, "absorption_edge's_rise_eV": 1.898, "optical_mass_in_electron_masses": 0.617, "optical_mass_by_axis": {"across c": 0.513}, "unscreened_plasma_energy_eV": 2.47, "states_at_the_fermi_level_per_eV_cm3": 3e+21}}, "band_at_the_fermi_surface": {"slope_over_the_undoped_band's": 1.02, "at_each_pair_of_k_points": [1.0, 1.04], "with_only_the_seven_nearest_put_down_to_the_array": 1.02, "with_the_array's_own_slowing": 1.0, "weight_kept_percent": 95, "on_the_dopant_percent": 0.6, "mostly_in_its_shell": "s", "on_the_replaced_atom_when_undoped_percent": 1.2}, "scattering_potential_for_electrons_eV_ang3": 17.0}, "r²SCAN, a meta-GGA": {"k_mesh": "5×5×5, through Γ", "spin": "It was run without spin.", "outcome": "Each dopant gives 2 free electrons to the host's conduction band, or 2.7×10²¹ cm⁻³.", "undoped_gap_eV": 1.749, "gap_change_eV": 0.022, "conduction_edge": {"shift_eV": -0.125, "weight_kept_percent": 98, "on_the_dopant_percent": 0.7}, "valence_edge": {"shift_eV": -0.147, "weight_kept_percent": 63, "on_the_dopant_percent": 0.1}, "free_electrons": {"with_the_dopant": {"fermi_level_above_the_conduction_edge_eV": 1.863, "fermi_level_above_the_valence_edge_eV": 3.634, "absorption_edge's_rise_eV": 1.887, "optical_mass_in_electron_masses": 0.644, "unscreened_plasma_energy_eV": 2.42}, "undoped_in_a_uniform_background": {"gap_change_eV": -0.001, "fermi_level_above_the_conduction_edge_eV": 1.888, "absorption_edge's_rise_eV": 1.889, "optical_mass_in_electron_masses": 0.63, "unscreened_plasma_energy_eV": 2.44}, "undoped_with_rigid_bands": {"fermi_level_above_the_conduction_edge_eV": 1.875, "absorption_edge's_rise_eV": 1.878, "optical_mass_in_electron_masses": 0.636, "optical_mass_by_axis": {"across c": 0.54}, "unscreened_plasma_energy_eV": 2.43, "states_at_the_fermi_level_per_eV_cm3": 3.1e+21}}, "band_at_the_fermi_surface": {"slope_over_the_undoped_band's": 0.99, "at_each_pair_of_k_points": [0.98, 1.0], "with_only_the_seven_nearest_put_down_to_the_array": 0.99, "with_the_array's_own_slowing": 0.97, "weight_kept_percent": 95, "on_the_dopant_percent": 0.5, "mostly_in_its_shell": "s", "on_the_replaced_atom_when_undoped_percent": 1.1}, "scattering_potential_for_electrons_eV_ang3": 14.0}, "TASK, a meta-GGA made for band gaps": {"k_mesh": "5×5×5, through Γ", "spin": "It was run without spin.", "outcome": "Each dopant gives 2 free electrons to the host's conduction band, or 2.7×10²¹ cm⁻³.", "undoped_gap_eV": 2.671, "gap_change_eV": -0.036, "conduction_edge": {"shift_eV": -0.196, "weight_kept_percent": 98, "on_the_dopant_percent": 0.7}, "valence_edge": {"shift_eV": -0.16, "weight_kept_percent": 64, "on_the_dopant_percent": 0.1}, "free_electrons": {"with_the_dopant": {"fermi_level_above_the_conduction_edge_eV": 1.794, "fermi_level_above_the_valence_edge_eV": 4.429, "absorption_edge's_rise_eV": 1.761, "optical_mass_in_electron_masses": 0.639, "unscreened_plasma_energy_eV": 2.42}, "undoped_in_a_uniform_background": {"gap_change_eV": -0.064, "fermi_level_above_the_conduction_edge_eV": 1.814, "absorption_edge's_rise_eV": 1.753, "optical_mass_in_electron_masses": 0.621, "unscreened_plasma_energy_eV": 2.46}, "undoped_with_rigid_bands": {"fermi_level_above_the_conduction_edge_eV": 1.793, "absorption_edge's_rise_eV": 1.796, "optical_mass_in_electron_masses": 0.636, "optical_mass_by_axis": {"across c": 0.53}, "unscreened_plasma_energy_eV": 2.43, "states_at_the_fermi_level_per_eV_cm3": 3.1e+21}}, "band_at_the_fermi_surface": {"slope_over_the_undoped_band's": 0.99, "at_each_pair_of_k_points": [0.99, 1.0], "with_only_the_seven_nearest_put_down_to_the_array": 0.99, "with_the_array's_own_slowing": 0.96, "weight_kept_percent": 94, "on_the_dopant_percent": 0.5, "mostly_in_its_shell": "s", "on_the_replaced_atom_when_undoped_percent": 1.1}, "scattering_potential_for_electrons_eV_ang3": 16.0}, "LAK, a meta-GGA made for gaps and bonding": {"k_mesh": "5×5×5, through Γ", "spin": "It was run without spin.", "outcome": "Each dopant gives 2 free electrons to the host's conduction band, or 2.7×10²¹ cm⁻³.", "undoped_gap_eV": 1.981, "gap_change_eV": 0.042, "conduction_edge": {"shift_eV": -0.107, "weight_kept_percent": 98, "on_the_dopant_percent": 0.7}, "valence_edge": {"shift_eV": -0.149, "weight_kept_percent": 64, "on_the_dopant_percent": 0.1}, "free_electrons": {"with_the_dopant": {"fermi_level_above_the_conduction_edge_eV": 1.834, "fermi_level_above_the_valence_edge_eV": 3.857, "absorption_edge's_rise_eV": 1.878, "optical_mass_in_electron_masses": 0.633, "unscreened_plasma_energy_eV": 2.44}, "undoped_in_a_uniform_background": {"gap_change_eV": 0.033, "fermi_level_above_the_conduction_edge_eV": 1.855, "absorption_edge's_rise_eV": 1.89, "optical_mass_in_electron_masses": 0.62, "unscreened_plasma_energy_eV": 2.46}, "undoped_with_rigid_bands": {"fermi_level_above_the_conduction_edge_eV": 1.848, "absorption_edge's_rise_eV": 1.85, "optical_mass_in_electron_masses": 0.624, "optical_mass_by_axis": {"across c": 0.535}, "unscreened_plasma_energy_eV": 2.45, "states_at_the_fermi_level_per_eV_cm3": 3.1e+21}}, "band_at_the_fermi_surface": {"slope_over_the_undoped_band's": 0.99, "at_each_pair_of_k_points": [0.97, 0.99], "with_only_the_seven_nearest_put_down_to_the_array": 0.98, "with_the_array's_own_slowing": 0.97, "weight_kept_percent": 95, "on_the_dopant_percent": 0.5, "mostly_in_its_shell": "s", "on_the_replaced_atom_when_undoped_percent": 1.2}, "scattering_potential_for_electrons_eV_ang3": 13.0}}, "run_times": ["PBEsol relaxation of a doped cell in VASP, 12 runs (28 to 63 atoms): 69 to 701 s each on 8 vCPUs (AMD EPYC, Intel Xeon).", "r²SCAN relaxation of a doped cell in VASP, 9 runs (63 atoms): 1,514 to 4,230 s each on 32 vCPUs (AMD EPYC).", "r²SCAN relaxation of a doped cell in VASP, 4 runs (28 atoms): 577 to 2,768 s each on 16 vCPUs (AMD EPYC, Intel Xeon).", "r²SCAN relaxation of a doped cell in VASP (28 atoms): 2,269 s on 8 vCPUs (AMD EPYC).", "r²SCAN bands of the doped cell in VASP (63 atoms): 2,889 s on 32 vCPUs (AMD EPYC).", "r²SCAN stress of the doped cell in VASP (63 atoms): 5,118 s on 32 vCPUs (AMD EPYC).", "r²SCAN stress of the undoped cell in VASP (63 atoms): 3,792 s on 32 vCPUs (AMD EPYC).", "r²SCAN bands of the undoped cell in VASP (63 atoms): 1,882 s on 32 vCPUs (AMD EPYC).", "r²SCAN bands of the undoped cell with carriers in a uniform background in VASP (63 atoms): 2,279 s on 32 vCPUs (AMD EPYC).", "TASK bands of the doped cell in VASP (63 atoms): 3,665 s on 32 vCPUs (AMD EPYC).", "TASK bands of the undoped cell in VASP (63 atoms): 5,241 s on 32 vCPUs (AMD EPYC).", "TASK bands of the undoped cell with carriers in a uniform background in VASP (63 atoms): 2,999 s on 32 vCPUs (AMD EPYC).", "LAK bands of the doped cell in VASP (63 atoms): 2,358 s on 32 vCPUs (AMD EPYC).", "LAK bands of the undoped cell in VASP (63 atoms): 2,930 s on 32 vCPUs (AMD EPYC).", "LAK bands of the undoped cell with carriers in a uniform background in VASP (63 atoms): 2,734 s on 32 vCPUs (AMD EPYC).", "HSE06 bands of the doped cell in VASP (63 atoms): 7,265 s on 32 vCPUs (Intel Xeon).", "HSE06 bands of the undoped cell in VASP (63 atoms): 8,267 s on 32 vCPUs (AMD EPYC).", "HSE06 bands of the undoped cell with carriers in a uniform background in VASP (63 atoms): 8,188 s on 32 vCPUs (Intel Xeon)."]}